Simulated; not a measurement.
{"formula": "In4As3P", "space_group": "Pmm2", "property": "Seebeck coefficient against doping and temperature", "of": {"carriers": "holes"}, "method": {"name": "Boltzmann equation at a constant relaxation time, on r²SCAN's bands with spin–orbit coupling and without rVV10", "program": "The DFT code and BoltzTraP2 26.3.1", "known_error": "In our tests on 18 doped crystals with gaps under 1 eV in r²SCAN, it missed 76 measured coefficients by 24 μV/K in the median, and nine in ten by under 100. Our checks add no k-points between the lines that a note describes, so a value can occasionally be off by several times what they show, above all where many bands cross near an edge, as in a supercell."}, "notes": ["The undoped values hang on the gap, and the coefficient above all on the assumption that electrons and holes have the same relaxation time. At 300 K they hold only for a perfect crystal, since a real one's defects can outnumber so few carriers.", "Each mass is that of one parabolic band with as many holes and the same conductivity or Seebeck coefficient. Those are of the holes alone, and count the undoped crystal's own among them.", "The values without an axis are for grains of all orientations side by side.", "While one sign of carrier conducts, the coefficient depends on how the relaxation time changes with energy, and not on its length. The second set of values has scattering in proportion to the density of states, which in doped crystals missed measurements by more, nearly always falling short, and sometimes had the wrong sign.", "Doping only moves the Fermi level in the static crystal's bands, which is crude at 10²¹ per cm³. Phonon drag and polarons are left out, and whether the crystal can be so doped or so heated isn't calculated."], "caution": "Some of these results are doubtful; see the notes after them.", "values": {"net_doping_per_cm3": [1e+18, 1e+19, 1e+20, 1e+21], "seebeck_coefficient_microvolt_per_K": {"300 K": [447, 259, 110, 40], "600 K": [null, 364, 196, 77], "900 K": [-91, 294, 256, 109]}, "seebeck_coefficient_with_scattering_by_density_of_states_microvolt_per_K": {"300 K": [null, 175, 57, 23], "600 K": [null, null, 110, 42], "900 K": [null, null, null, 59]}, "seebeck_coefficient_by_axis_microvolt_per_K": {"a": {"300 K": [432, 247, 109, 36], "600 K": [null, 360, 193, 72], "900 K": [-74, 304, 251, 104]}, "b": {"300 K": [null, null, 113, 43], "600 K": [null, 370, 200, 81], "900 K": [null, 279, 260, 113]}, "c": {"300 K": [452, 262, 110, 42], "600 K": [null, 366, 198, 80], "900 K": [-92, 295, 258, 112]}}, "conductivity_over_relaxation_time_1e18_per_ohm_m_s": {"300 K": [0.058, 0.57, 5.3, 46], "600 K": [null, 0.53, 5.1, 46], "900 K": [0.59, 0.63, 4.9, 45]}, "conductivity_over_relaxation_time_by_axis_1e18_per_ohm_m_s": {"a": {"300 K": [0.076, 0.72, 6.2, 52], "600 K": [0.12, 0.64, 6.0, 51], "900 K": [0.61, 0.72, 5.7, 50]}, "b": {"300 K": [null, null, 4.5, 41], "600 K": [null, 0.44, 4.3, 41], "900 K": [null, 0.56, 4.2, 41]}, "c": {"300 K": [0.055, 0.55, 5.1, 46], "600 K": [0.1, 0.51, 4.9, 46], "900 K": [0.57, 0.62, 4.8, 46]}}, "undoped_seebeck_coefficient_microvolt_per_K": {"300 K": null, "600 K": null, "900 K": -129}, "undoped_seebeck_coefficient_with_scattering_by_density_of_states_microvolt_per_K": {"300 K": null, "600 K": null, "900 K": null}, "undoped_seebeck_coefficient_by_axis_microvolt_per_K": {"a": {"300 K": null, "600 K": -180, "900 K": -118}, "b": {"300 K": null, "600 K": null, "900 K": null}, "c": {"300 K": null, "600 K": -193, "900 K": -130}}, "undoped_conductivity_over_relaxation_time_1e18_per_ohm_m_s": {"300 K": null, "600 K": null, "900 K": 0.71}, "undoped_conductivity_over_relaxation_time_by_axis_1e18_per_ohm_m_s": {"a": {"300 K": null, "600 K": 0.19, "900 K": 0.73}, "b": {"300 K": null, "600 K": null, "900 K": null}, "c": {"300 K": null, "600 K": 0.17, "900 K": 0.7}}, "undoped_carriers_of_each_sign_per_cm3": {"300 K": 5100000000000000.0, "600 K": 2.7e+17, "900 K": 1.4e+18}, "fermi_level_below_the_valence_band_top_eV": {"300 K": [-0.06, 0.01, 0.11, 0.35], "600 K": [-0.19, -0.07, 0.07, 0.34], "900 K": [-0.3, -0.17, 0.03, 0.32]}, "conductivity_mass_in_electron_masses": {"300 K": [0.48, 0.49, 0.53, 0.61], "600 K": [null, 0.54, 0.56, 0.61], "900 K": [0.56, 0.56, 0.57, 0.62]}, "seebeck_mass_in_electron_masses": {"300 K": [0.7, 0.73, 0.87, 1.4], "600 K": [null, 0.91, 1.0, 1.3], "900 K": [1.1, 1.1, 1.1, 1.3]}, "highest_power_factor_over_relaxation_time_1e10_W_per_m_K2_s": {"300 K": 8.0, "600 K": null, "900 K": 54}, "doping_at_that_power_factor_per_cm3": {"300 K": 5e+20, "600 K": null, "900 K": 1e+21}, "seebeck_coefficient_at_that_power_factor_microvolt_per_K": {"300 K": 56, "600 K": null, "900 K": 111}, "with_a_coefficient_of_at_least_100_microvolt_per_K": {"highest_power_factor_over_relaxation_time_1e10_W_per_m_K2_s": {"300 K": 6.6, "600 K": null}, "doping_at_that_power_factor_per_cm3": {"300 K": 1e+20, "600 K": null}, "seebeck_coefficient_at_that_power_factor_microvolt_per_K": {"300 K": 100, "600 K": null}}, "gap_of_these_bands_eV": 0.28}, "structure": {"cell": {"a": 4.264, "b": 8.531, "c": 6.032}, "sites": [["In", "1a", 0, 0, 0], ["In", "1b", 0, 0.5, 0.0151], ["In", "2h", 0.5, 0.2559, 0.4998], ["As", "1c", 0.5, 0, 0.2544], ["As", "2g", 0, 0.2536, 0.7538], ["P", "1d", 0.5, 0.5, 0.2532]], "relaxed_in": "r²SCAN+rVV10", "starting_structure": "a calculated one from the Materials Project"}, "ground_state": {"method": "r²SCAN+rVV10", "program": "dft", "energy_above_hull_meV_per_atom": 2, "magnetic_order": "none"}, "notes_on_the_results": {"notes": ["The undoped crystal's own electrons and holes change the coefficient by 10 μV/K or more up to 10¹⁸ per cm³ at 600 K and up to 10¹⁹ at 900 K, and the second set's often at heavier doping and lower temperature too. Those values, of which some even have their sign reversed, hang on the gap, and on giving electrons and holes the same relaxation time. r²SCAN usually makes a gap too narrow. HSE06 gives these bands a gap of 0.59 eV.", "The bands have a gap of 0.28 eV, against a gap of 0.36 eV without spin–orbit coupling.", "Within 0.3 eV of their top, the valence bands have maxima at Γ (one valley), at Γ (one valley, 0.03 eV lower) and at Γ (one valley, 0.30 eV lower).", "The sums count the calculated bands' states within 1.2 eV of the band edges, with BoltzTraP2's limit on the Fermi function's argument (fd._FD_XMAX) set to 60. For the second set, our script finds the mean squared velocity at each energy in bins of 0.005 meV, on up to eight randomly shifted k-meshes.", "BoltzTraP2 interpolated the bands from 672 k-points that symmetry leaves distinct, and misses further points near the edges by about 1 meV. The crystal's lattice planes lie up to 8.5 Å apart, so each k-point near a band edge was put on a line of 12 across the zone, at right angles to those planes. As a check, the sums were repeated with lines of half as many, and with a Fourier series that is smoother from one line to the next, and on a coarser mesh of the interpolated bands, each time with other random shifts. That changes the given tables of Seebeck coefficients and conductivities by 5% or less, with a coefficient's size taken as at least 86 μV/K and at most 500. Any that it changes by over 5%, or doesn't give, is null, as is an axis's coefficient wherever its conductivity is. So is any mass or power factor that rests on one, or itself changes by over 10%, or whose best doping isn't settled.", "The highest power factor is sought among the dopings of 10¹⁷ to 10²¹ per cm³ that give the coefficient the carriers' own sign, and leave the Fermi level within 0.5 eV of the gap. At 300 K its coefficient is under 100 μV/K in size, so the carriers' own conduction of heat would leave a poor thermoelectric.", "The remaining notes are on the crystal's structure and ground state.", "In r²SCAN+rVV10, a gap as narrow as this crystal's is often half the real one, or less."]}, "run_times": {"this_property": ["r²SCAN single point, 2 runs (8 atoms): 10 s (54 k-points) and 20 s (180 k-points) on 4 vCPUs (AMD EPYC).", "r²SCAN single point with band energies (8 atoms, 108 k-points, bands at 135 k-points): 10 s on 16 vCPUs (AMD EPYC).", "r²SCAN single point with band energies, 2 runs (8 atoms, 108 k-points): 11 s (bands at 5 k-points) and 14 s (bands at 17 k-points) on 4 vCPUs (AMD EPYC).", "r²SCAN+SOC single point with band energies, 4 runs (8 atoms, 96 k-points): from 18 s (bands at 23 k-points) to 48 s (bands at 135 k-points) on 16 vCPUs (AMD EPYC), summing to 2.2 min.", "r²SCAN+SOC single point with band energies, 2 runs (8 atoms, 96 k-points, bands at 199 k-points): 4.0 to 7.2 min each on 4 vCPUs (Intel Xeon).", "BoltzTraP2, band interpolation and Boltzmann transport, 4 runs (8 atoms, 10 bands): from 25 s to 50 s (both of those: 672 irreducible k-points) on 4 vCPUs (AMD EPYC), summing to 2.5 min.", "BoltzTraP2, band interpolation and search for valleys (8 atoms, 10 bands, 280 irreducible k-points): 13 s on 4 vCPUs (AMD EPYC).", "Together these used 98 vCPU-minutes."]}}